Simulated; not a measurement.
{"formula": "C4H16Cl2N2O10", "space_group": "P2_1/c", "property": "electric field gradients and quadrupole couplings", "method": {"name": "r²SCAN+rVV10", "program": "dft", "known_error": "In our tests on 74 crystals, 83 quadrupole couplings of various elements lay typically 10% from the measured ones, and within 25% four times in five, though small ones can be far off."}, "notes": ["The gradients are for atoms at rest. Vzz is the tensor's principal value of largest size. A coupling is the size of eQVzz/h, for the isotope's tabulated quadrupole moment Q (Stone, IAEA, INDC(NDS)-0833, 2021). A site's number counts its element's sites in the structure's order.", "Our tests had no ²H, and no ¹⁴N in a molecule. Where water or a CH₃, NH₃ or NH₄ group turns, a measured coupling is an average, and can be far smaller.", "The remaining notes are on the crystal's structure and ground state.", "In a crystal of molecules, the gap in r²SCAN+rVV10 was typically 35 to 45% narrower than by G₀W₀ in our tests."], "caution": "Some of these results are doubtful; see the notes after them.", "structure": {"cell": {"a": 6.994, "b": 6.368, "c": 14.493, "beta": 114.81}, "sites": [["C", "4e", 0.1509, 0.05, 0.4594], ["C", "4e", 0.2024, 0.602, 0.0464], ["H", "4e", 0.0635, 0.2094, 0.0301], ["H", "4e", 0.0423, 0.6844, 0.5956], ["H", "4e", 0.0803, 0.5279, 0.8858], ["H", "4e", 0.1488, 0.1123, 0.1993], ["H", "4e", 0.27, 0.5222, 0.1197], ["H", "4e", 0.2911, 0.1338, 0.4656], ["H", "4e", 0.311, 0.7221, 0.0443], ["H", "4e", 0.3471, 0.0556, 0.18], ["O", "4e", 0.0806, 0.6809, 0.261], ["O", "4e", 0.1945, 0.069, 0.1476], ["O", "4e", 0.2527, 0.5133, 0.4206], ["O", "4e", 0.3779, 0.0364, 0.7935], ["O", "4e", 0.4201, 0.7069, 0.8753], ["N", "4e", 0.0047, 0.7068, 0.0378], ["Cl", "4e", 0.2837, 0.6131, 0.3384]], "relaxed_in": "r²SCAN+rVV10", "starting_structure": "a measured one from the Crystallography Open Database"}, "values": {"sites": {"C1": {"Vzz_1e21_V_per_m2": 3.85, "asymmetry": 0.37}, "C2": {"Vzz_1e21_V_per_m2": 3.83, "asymmetry": 0.36}, "H1": {"Vzz_1e21_V_per_m2": 2.34, "asymmetry": 0.01, "isotope": "2H", "quadrupole_coupling_size_MHz": 0.162, "highest_NQR_line_MHz": 0.122}, "H2": {"Vzz_1e21_V_per_m2": 2.73, "asymmetry": 0.03, "isotope": "2H", "quadrupole_coupling_size_MHz": 0.189, "highest_NQR_line_MHz": 0.143}, "H3": {"Vzz_1e21_V_per_m2": 2.65, "asymmetry": 0.06, "isotope": "2H", "quadrupole_coupling_size_MHz": 0.183, "highest_NQR_line_MHz": 0.14}, "H4": {"Vzz_1e21_V_per_m2": 3.93, "asymmetry": 0.11, "isotope": "2H", "quadrupole_coupling_size_MHz": 0.272, "highest_NQR_line_MHz": 0.211}, "H5": {"Vzz_1e21_V_per_m2": 2.58, "asymmetry": 0.06, "isotope": "2H", "quadrupole_coupling_size_MHz": 0.179, "highest_NQR_line_MHz": 0.136}, "H6": {"Vzz_1e21_V_per_m2": 2.71, "asymmetry": 0.07, "isotope": "2H", "quadrupole_coupling_size_MHz": 0.187, "highest_NQR_line_MHz": 0.144}, "H7": {"Vzz_1e21_V_per_m2": 2.68, "asymmetry": 0.07, "isotope": "2H", "quadrupole_coupling_size_MHz": 0.185, "highest_NQR_line_MHz": 0.142}, "H8": {"Vzz_1e21_V_per_m2": 3.82, "asymmetry": 0.11, "isotope": "2H", "quadrupole_coupling_size_MHz": 0.264, "highest_NQR_line_MHz": 0.206}, "O1": {"Vzz_1e21_V_per_m2": 19.8, "asymmetry": 0.05, "isotope": "17O", "quadrupole_coupling_size_MHz": 12.3, "highest_NQR_line_MHz": 3.68}, "O2": {"Vzz_1e21_V_per_m2": -13.9, "asymmetry": 0.8, "isotope": "17O", "quadrupole_coupling_size_MHz": 8.61, "highest_NQR_line_MHz": 2.35}, "O3": {"Vzz_1e21_V_per_m2": 19.6, "asymmetry": 0.02, "isotope": "17O", "quadrupole_coupling_size_MHz": 12.1, "highest_NQR_line_MHz": 3.63}, "O4": {"Vzz_1e21_V_per_m2": 19.7, "asymmetry": 0.03, "isotope": "17O", "quadrupole_coupling_size_MHz": 12.2, "highest_NQR_line_MHz": 3.66}, "O5": {"Vzz_1e21_V_per_m2": 19.4, "asymmetry": 0.01, "isotope": "17O", "quadrupole_coupling_size_MHz": 12.0, "highest_NQR_line_MHz": 3.61}, "N": {"Vzz_1e21_V_per_m2": -2.33, "asymmetry": 0.84, "isotope": "14N", "quadrupole_coupling_size_MHz": 1.15, "highest_NQR_line_MHz": 1.11}, "Cl": {"Vzz_1e21_V_per_m2": -0.45, "asymmetry": 0.53, "Vzz_axis": "at 16° to its shortest bond (to O)", "isotope": "35Cl", "quadrupole_coupling_size_MHz": 0.896, "highest_NQR_line_MHz": 0.469}}}, "ground_state": {"method": "r²SCAN+rVV10", "program": "dft", "energy_above_hull_meV_per_atom": 584, "magnetic_order": "none"}, "notes_on_the_results": {"notes": ["By Löwdin's projections, Cl's p orbital along the axis of Vzz holds 1.00 electrons, and the two across it 1.01 each on average. These counts move charge from anions to cations, so they compare only between sites with like neighbours, and to about 0.03 electron. In our tests an imbalance of under 0.2 electron followed the gradient poorly.", "Where the asymmetry is near 1, Vzz's sign and axis say little.", "The remaining notes are on the crystal's structure and ground state.", "Its volume ends 7% smaller than in the measured structure from which it began. The calculation leaves out thermal and zero-point expansion."]}, "run_times": {"this_property": ["r²SCAN+rVV10 single point with electric field gradients (68 atoms, 64 k-points): 28 s on 16 vCPUs (Intel Xeon).", "r²SCAN+rVV10 single point (68 atoms, 64 k-points): 18 s on 16 vCPUs (AMD EPYC).", "Together these used 12 vCPU-minutes."]}}